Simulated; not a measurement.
{"material": "amorphous SiO₂/largely crystalline HfO₂ with an oxide layer of 75% Ta and 25% Al", "family": "dipole layers between amorphous silica and largely crystalline hafnia", "design": {"dopant": "Al", "codopant": "Ta", "share": 75}, "added_cations_1e14_per_cm2": {"Al": 1.81, "Ta": 5.44}, "method": "Learned potentials made this structure. NEP89 quenched the two films, and PET-MAD relaxed them, and then, with every mass set to 25 u, melted the middle of the stack at 5000 K, held it at 3200 K for 4.5 ps, cooled it to 1400 K in 9 ps and then to 100 K, and relaxed it. r²SCAN at 500 eV (PAW, Γ point, dipole correction) then relaxed it for up to 12 steps, towards 0.12 eV/Å. Atoms tagged 0 stayed where the potentials put them, and those tagged 2 moved as one body. The undoped stacks' and crystalline oxides' values were calculated beforehand in the DFT code, with the same PAW files. A threshold shift is the vacuum step of a blank, which is the same stack with a layer of HfO₂, less this stack's.", "check_against_measurements": "This method missed its check: for six elements, differences between mean shifts were 0.32 V off, where 0.25 was allowed and predicting no change gives 0.44. That supports a large change's direction, and not its size. The other quantities are unchecked. Measured with Al alone, in other stacks: +40 mV for each 10¹⁴/cm² (Suarez-Segovia et al., IEEE Electron Device Letters), and +0.12 V for 0.56 nm of its oxide (Zheng et al., IEEE Transactions on Electron Devices, 2022).", "limits": "There is no silicon channel, gate metal or fixed charge, and the layer was put at the interface by hand. The potentials have no explicit long-range electrostatics. PET-MAD's energies favour large dipoles more than r²SCAN's do, so it probably exaggerates differences between layers. The slab's free faces can set its gap. The melt's height is fixed by an assumed volume for each oxide, which the added thickness mostly repeats.", "note": "This is one small glass. Its step scatters from glass to glass by 0.6 to 1.2 V, depending on the layer, so only the mean of many is a prediction. A state's shares are as the DFT code divides it among the atoms, and another division would give other shares.", "zero_of_the_shifts": "The blank only adds HfO₂ to HfO₂, which should shift nothing, yet its vacuum step lies 0.26 ± 0.05 V from that of the stack with no layer, for an unknown cause. So the zero of these shifts is unsure by about that much, and those from the blank were mostly more negative than the measured ones.", "threshold_shift_of_all_cells_V": {"mean": 0.017, "standard_error": 0.079, "cells": 126, "mean_from_the_stack_with_no_layer": 0.278}, "r2SCAN": {"vacuum_step_hafnia_less_silica_eV": -1.39, "slab_gap_eV": 4.288, "highest_filled_state_shares": {"O": 0.94, "Si": 0.01, "Hf": 0.01, "Ta": 0.04, "Al": 0.0}, "lowest_empty_state_shares": {"O": 0.33, "Si": 0.01, "Hf": 0.1, "Ta": 0.56, "Al": 0.0}, "threshold_shift_V": -0.232, "largest_force_left_eV_per_angstrom": 0.044, "dopants": {"Al": {"effective_coordination_number": 4.65, "oxygen_bond_angstrom": 1.826, "share_of_its_oxygens_on_Si": 0.2, "share_of_its_oxygens_on_Hf": 0.8}, "Ta": {"effective_coordination_number": 4.43, "oxygen_bond_angstrom": 1.9, "share_of_its_oxygens_on_Si": 0.29, "share_of_its_oxygens_on_Hf": 0.42}}, "Si_O_Si_bridges": 43, "oxygens_on_one_Si": 10, "O_O_bonds": 0}, "structure_from_the_learned_potentials": {"cell_angstrom": [10.5, 10.5, 29.0], "elements": "O Si O Si O O O Si Si Si Si O O O O O O O Si O O O O O O O O Si Si O O O Si Si Si Si O O O O O Si O Si Si O O Si O O O Si Si Si O O Si O O O O O O O O O O Si Si O O Si O O O O Hf O Hf O Hf O O O O O O O Hf O O O O Hf O Hf Hf Hf Hf Hf O O O O O O O O Hf Hf O O O O O O O O Hf Hf O O Hf O Hf O O Hf O Hf O Hf O O Hf O Hf O Hf Hf O Hf O O Ta O Al O Ta O Ta Ta O O O O O O O Ta O O O O O O O O Al Ta", "tags": "11100011011101111000110011011101001011001111000111100000000100000100000112211211111112122112122122112222121111211122211212222222211211212212112211111111111111111111111111", "positions_angstrom": [[8.198, 5.105, 11.793], [2.588, 4.491, 14.05], [6.029, 2.606, 9.059], [8.991, 2.382, 6.159], [5.299, 9.043, 7.058], [9.316, 6.219, 5.073], [3.268, 3.296, 14.888], [8.232, 0.698, 11.37], [4.609, 7.704, 7.641], [2.062, 5.147, 11.192], [4.946, 3.209, 10.07], [1.775, 0.254, 10.243], [9.418, 9.768, 7.421], [9.98, 2.434, 15.827], [7.093, 5.281, 9.469], [2.989, 6.495, 11.091], [4.421, 4.705, 9.532], [3.86, 3.095, 7.947], [1.38, 1.75, 6.518], [6.755, 5.609, 5.066], [2.702, 4.286, 12.431], [4.554, 7.547, 9.223], [10.026, 8.776, 5.072], [5.055, 3.831, 5.807], [5.888, 3.72, 11.309], [8.26, 1.613, 10.033], [8.08, 2.36, 7.513], [4.446, 7.152, 10.787], [9.566, 5.916, 11.307], [9.385, 7.384, 11.925], [10.437, 7.407, 7.271], [7.895, 1.426, 12.784], [5.292, 5.45, 5.739], [2.692, 6.386, 6.09], [2.79, 1.082, 9.27], [8.342, 5.941, 8.699], [5.752, 6.344, 11.388], [9.621, 5.778, 9.672], [0.071, 2.704, 6.432], [8.96, 0.892, 5.455], [1.99, 4.466, 9.677], [3.262, 2.467, 16.27], [0.539, 5.379, 11.703], [0.576, 9.789, 10.73], [9.948, 10.167, 5.922], [8.339, 5.241, 7.258], [8.464, 3.611, 5.24], [7.296, 1.697, 8.736], [7.128, 10.031, 11.092], [7.318, 1.31, 18.368], [3.669, 2.145, 10.234], [4.161, 2.634, 6.424], [5.199, 0.071, 7.573], [8.218, 5.172, 5.639], [0.951, 0.298, 5.92], [2.693, 2.35, 5.753], [10.4, 7.28, 5.64], [2.547, 5.174, 7.183], [3.906, 0.121, 8.552], [10.496, 8.833, 9.548], [8.208, 7.57, 8.54], [5.4, 6.366, 7.106], [3.919, 6.022, 5.056], [6.625, 0.3, 8.281], [1.715, 1.569, 8.082], [9.732, 0.015, 11.441], [4.995, 1.237, 6.447], [9.597, 8.398, 8.271], [3.162, 4.442, 8.511], [3.12, 7.67, 6.984], [1.366, 6.71, 5.238], [6.74, 5.092, 11.044], [6.075, 6.221, 16.095], [1.869, 9.701, 23.94], [1.87, 6.203, 23.944], [5.83, 4.697, 18.242], [4.481, 4.588, 19.737], [1.867, 2.701, 23.94], [10.376, 7.564, 16.554], [0.233, 6.106, 20.321], [4.308, 0.759, 19.731], [3.101, 9.298, 19.46], [3.449, 6.483, 18.983], [2.548, 4.113, 19.384], [8.154, 2.772, 20.253], [4.274, 4.454, 21.93], [8.257, 9.7, 19.496], [9.523, 4.459, 21.929], [3.02, 7.952, 23.516], [1.25, 6.104, 16.839], [0.165, 9.785, 20.279], [9.527, 7.951, 21.931], [8.578, 10.33, 16.443], [3.016, 0.952, 23.513], [6.795, 0.954, 22.127], [1.574, 5.888, 18.815], [0.434, 9.701, 22.411], [5.684, 6.203, 22.415], [4.708, 7.978, 19.674], [9.382, 7.968, 19.746], [9.52, 0.958, 21.928], [1.549, 4.454, 22.126], [9.56, 9.705, 23.879], [9.558, 2.706, 23.88], [5.508, 6.226, 20.392], [9.562, 6.203, 23.886], [5.484, 2.604, 13.829], [8.633, 7.961, 17.628], [0.094, 4.288, 16.232], [9.234, 4.344, 19.826], [6.799, 4.454, 22.124], [6.167, 7.933, 18.25], [0.212, 4.252, 18.356], [3.425, 5.868, 14.465], [4.27, 0.953, 21.93], [7.121, 6.203, 23.943], [4.311, 9.704, 23.888], [4.062, 8.566, 15.975], [7.068, 9.794, 17.753], [8.266, 0.954, 23.512], [5.546, 9.743, 20.37], [4.311, 6.201, 23.884], [8.27, 7.952, 23.514], [1.554, 7.952, 22.124], [3.016, 4.451, 23.514], [7.118, 2.705, 23.941], [6.801, 7.952, 22.126], [5.68, 2.704, 22.414], [7.12, 9.702, 23.941], [9.12, 1.106, 19.827], [6.127, 0.093, 15.814], [5.682, 9.702, 22.415], [0.224, 2.66, 20.27], [8.292, 6.216, 19.55], [0.431, 2.704, 22.411], [9.178, 5.824, 16.362], [8.268, 4.454, 23.514], [1.545, 0.952, 22.124], [1.384, 9.982, 18.707], [0.433, 6.204, 22.414], [5.018, 10.422, 18.007], [7.434, 6.126, 17.624], [4.276, 7.959, 21.933], [4.308, 2.703, 23.883], [10.173, 0.572, 16.034], [0.996, 8.979, 12.056], [4.464, 10.268, 16.308], [10.279, 10.47, 14.278], [4.734, 7.038, 15.15], [10.471, 1.095, 18.222], [6.586, 2.908, 17.585], [6.64, 1.444, 14.304], [10.43, 7.786, 14.594], [1.908, 3.001, 17.041], [8.12, 4.094, 17.937], [0.599, 7.885, 18.595], [1.058, 4.6, 14.555], [4.659, 2.664, 17.148], [2.435, 1.269, 19.133], [9.885, 8.817, 13.17], [7.998, 9.066, 13.372], [0.816, 9.593, 16.744], [5.735, 7.664, 13.789], [5.137, 2.63, 20.063], [4.652, 8.578, 11.528], [7.155, 2.634, 15.87], [5.504, 0.034, 13.37], [3.151, 0.867, 16.031], [1.395, 2.759, 18.825], [6.199, 9.123, 12.519]]}, "structure_after_r2SCAN": {"cell_angstrom": [10.5, 10.5, 29.0], "elements": "O Si O Si O O O Si Si Si Si O O O O O O O Si O O O O O O O O Si Si O O O Si Si Si Si O O O O O Si O Si Si O O Si O O O Si Si Si O O Si O O O O O O O O O O Si Si O O Si O O O O Hf O Hf O Hf O O O O O O O Hf O O O O Hf O Hf Hf Hf Hf Hf O O O O O O O O Hf Hf O O O O O O O O Hf Hf O O Hf O Hf O O Hf O Hf O Hf O O Hf O Hf O Hf Hf O Hf O O Ta O Al O Ta O Ta Ta O O O O O O O Ta O O O O O O O O Al Ta", "tags": "11100011011101111000110011011101001011001111000111100000000100000100000112211211111112122112122122112222121111211122211212222222211211212212112211111111111111111111111111", "positions_angstrom": [[8.208, 5.052, 11.78], [2.672, 4.317, 14.014], [6.039, 2.615, 9.054], [8.991, 2.382, 6.159], [5.299, 9.043, 7.058], [9.316, 6.219, 5.073], [3.328, 3.077, 14.807], [8.266, 0.626, 11.344], [4.609, 7.704, 7.641], [2.073, 5.096, 11.194], [4.944, 3.204, 10.06], [1.79, 0.23, 10.239], [9.418, 9.768, 7.421], [10.019, 2.228, 15.787], [7.095, 5.281, 9.465], [2.996, 6.453, 11.111], [4.425, 4.704, 9.523], [3.86, 3.095, 7.947], [1.38, 1.75, 6.518], [6.755, 5.609, 5.066], [2.74, 4.19, 12.382], [4.533, 7.535, 9.224], [10.026, 8.776, 5.072], [5.055, 3.831, 5.807], [5.877, 3.71, 11.309], [8.258, 1.58, 10.033], [8.08, 2.36, 7.513], [4.441, 7.125, 10.785], [9.58, 5.851, 11.284], [9.39, 7.331, 11.862], [10.437, 7.407, 7.271], [7.96, 1.348, 12.767], [5.292, 5.45, 5.739], [2.692, 6.386, 6.09], [2.788, 1.076, 9.268], [8.342, 5.941, 8.699], [5.767, 6.331, 11.363], [9.63, 5.732, 9.65], [0.071, 2.704, 6.432], [8.96, 0.892, 5.455], [1.991, 4.446, 9.669], [3.344, 2.245, 16.191], [0.547, 5.312, 11.701], [0.603, 9.749, 10.719], [9.948, 10.167, 5.922], [8.339, 5.241, 7.258], [8.464, 3.611, 5.24], [7.298, 1.694, 8.736], [7.176, 9.947, 11.065], [7.405, 1.063, 18.364], [3.674, 2.136, 10.227], [4.161, 2.634, 6.424], [5.199, 0.071, 7.573], [8.218, 5.172, 5.639], [0.951, 0.298, 5.92], [2.693, 2.35, 5.753], [10.4, 7.28, 5.64], [2.547, 5.174, 7.183], [3.906, 0.121, 8.552], [10.518, 8.803, 9.534], [8.208, 7.57, 8.54], [5.4, 6.366, 7.106], [3.919, 6.022, 5.056], [6.625, 0.3, 8.281], [1.715, 1.569, 8.082], [9.77, -0.028, 11.416], [4.995, 1.237, 6.447], [9.597, 8.398, 8.271], [3.162, 4.442, 8.511], [3.12, 7.67, 6.984], [1.366, 6.71, 5.238], [6.748, 5.066, 11.035], [6.211, 6.031, 16.034], [1.988, 9.451, 23.888], [1.989, 5.954, 23.892], [5.883, 4.49, 18.182], [4.553, 4.359, 19.685], [1.987, 2.451, 23.888], [10.446, 7.337, 16.506], [0.35, 5.85, 20.27], [4.401, 0.511, 19.676], [3.196, 9.067, 19.442], [3.524, 6.242, 18.983], [2.636, 3.858, 19.301], [8.272, 2.526, 20.242], [4.393, 4.204, 21.879], [8.365, 9.462, 19.468], [9.643, 4.209, 21.877], [3.139, 7.702, 23.464], [1.332, 5.881, 16.782], [0.28, 9.548, 20.228], [9.647, 7.701, 21.879], [8.681, 10.119, 16.422], [3.136, 0.702, 23.461], [6.914, 0.704, 22.075], [1.663, 5.638, 18.747], [0.553, 9.452, 22.359], [5.804, 5.953, 22.363], [4.804, 7.731, 19.642], [9.485, 7.732, 19.701], [9.64, 0.708, 21.876], [1.668, 4.204, 22.074], [9.68, 9.456, 23.827], [9.678, 2.456, 23.828], [5.613, 5.982, 20.343], [9.681, 5.953, 23.834], [5.61, 2.504, 13.866], [8.717, 7.742, 17.588], [0.17, 4.065, 16.176], [9.333, 4.106, 19.784], [6.918, 4.205, 22.073], [6.266, 7.694, 18.223], [0.297, 4.0, 18.296], [3.54, 5.66, 14.448], [4.39, 0.703, 21.878], [7.24, 5.953, 23.891], [4.43, 9.454, 23.836], [4.185, 8.339, 15.964], [7.167, 9.566, 17.724], [8.385, 0.704, 23.46], [5.653, 9.497, 20.315], [4.43, 5.951, 23.832], [8.39, 7.702, 23.463], [1.673, 7.703, 22.072], [3.136, 4.201, 23.462], [7.237, 2.455, 23.89], [6.92, 7.702, 22.074], [5.8, 2.454, 22.362], [7.239, 9.452, 23.889], [9.224, 0.868, 19.795], [6.226, -0.088, 15.784], [5.801, 9.452, 22.363], [0.337, 2.413, 20.215], [8.404, 5.987, 19.521], [0.55, 2.454, 22.359], [9.26, 5.589, 16.352], [8.388, 4.204, 23.462], [1.664, 0.703, 22.072], [1.496, 9.734, 18.659], [0.552, 5.954, 22.363], [5.102, 10.185, 17.958], [7.515, 5.904, 17.597], [4.395, 7.709, 21.881], [4.427, 2.453, 23.831], [10.272, 0.377, 16.035], [1.024, 8.903, 12.023], [4.566, 10.053, 16.253], [10.392, 10.31, 14.265], [4.863, 6.843, 15.098], [10.587, 0.875, 18.17], [6.643, 2.675, 17.604], [6.74, 1.308, 14.302], [10.418, 7.6, 14.548], [1.971, 2.743, 16.958], [8.175, 3.861, 17.954], [0.685, 7.64, 18.545], [1.14, 4.415, 14.512], [4.717, 2.45, 17.097], [2.536, 1.026, 19.066], [9.929, 8.708, 13.156], [8.051, 9.011, 13.358], [0.899, 9.354, 16.704], [5.832, 7.546, 13.746], [5.247, 2.395, 19.968], [4.649, 8.541, 11.544], [7.247, 2.428, 15.899], [5.566, -0.059, 13.351], [3.258, 0.645, 15.941], [1.482, 2.502, 18.75], [6.247, 9.034, 12.491]]}, "run_times": ["melt and quench of 2 cells with the learned potential PET-MAD, 64 runs (170 atoms): 2,696 to 5,265 s each on 4 vCPUs (AMD EPYC, Intel Xeon).", "r²SCAN relaxation, 128 runs (170 atoms): 122 to 1,030 s each on 16 vCPUs (AMD EPYC, Intel Xeon).", "HSE06 single point, 4 runs (170 atoms): 577 to 1,175 s each on 16 vCPUs (Intel Xeon)."]}